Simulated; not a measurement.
{"material": "amorphous Ba₀.₇B₀.₃O₁.₁₅ on 4H-SiC", "family": "amorphous insulators on GaN and silicon carbide", "design": {"channel": "4H-SiC", "host": "Ba", "guest": "B", "share": 0.3, "nitrogen": 0}, "what": "one cell of amorphous Ba₀.₇B₀.₃O₁.₁₅", "formula": "Ba33B14O54", "method": "Quenched from the melt with the learned potential PET-MAD, which also gave the vibrations, and relaxed with its cell in r²SCAN (our DFT code). The gap with vibrations is from one snapshot, so its difference from the gap at rest is noisy. A gap is at Γ. It passes over one filled level for every 20 anions, and up to as many empty ones that are spread over fewer than ten atoms. The optical permittivity is from r²SCAN in VASP.", "check_against_measurements": {"summary": "Barriers for holes were compared with 18 photoemission values from three groups, mostly of simple oxides on GaN. A change of insulator within one group's values was 0.63 eV off, against 1.03 eV for predicting no change, but among the metal oxides alone it was hardly better than predicting no change. Barriers for electrons failed the same check (1.6 eV off, no better than no change), and oxynitrides, the interface's own dipole and the other properties are unchecked.", "properties": {"barrier for holes": {"bar": "missed, with an error in a change of 0.63 eV, where 0.5 was allowed and predicting no change gives 1.03", "least_change_taken_as_resolved": "0.65 eV"}}, "failed": {"barrier for electrons": "an error in a change of 1.63 eV, against a bar of 0.50 and 1.60 for predicting no change"}}, "known_limit": "Against 12 measured cases on GaN and SiC, ten of this method's conduction edges were within about 0.8 eV, as often high as low. MgO's was about 3 eV too low, and that of an oxide of Al and Ti 1.5 eV too high. So a change in the barrier for electrons between insulators was no better than predicting none.", "caveats": ["By our own rule, a cell is partly crystallised if its cations' strongest Bragg peak is over half a perfect crystal's. Glassy ones have 0.15 to 0.4 of it, and some lie between.", "The hybrid's gaps of these glasses can miss those of real films by about 2 eV either way. Silica's is 9.9 eV against a measured 8.9 (Afanas'ev and Stesmans, 2000), and MgO's barriers on GaN are 2.3 eV for holes and 0.1 for electrons, against a measured 1.2 and 2.8 (Supardan and colleagues, 2019)."], "quench_ps": 13.8, "partly_crystallised": false, "density_g_cm3": 4.509, "optical_permittivity_zz": 2.938, "gap_ev": {"r2scan": 2.93, "hse06": 3.815, "dielectric_dependent_pbe0": 5.264, "dielectric_dependent_pbe0_with_vibrations": 5.141}, "cations": {"B": {"anions_around": 3.0, "median_bond_angstrom": 1.385}, "Ba": {"anions_around": 5.97, "median_bond_angstrom": 2.732}}, "largest_force_left_ev_angstrom": 0.069, "structure_from_learned_potential": {"lattice_angstrom": [[12.812, 0.0, 0.0], [0.0, 12.812, 0.0], [0.0, 0.0, 12.812]], "sites_fractional": [["O", 0.1418, 0.9392, 0.5435], ["B", 0.9263, 0.3253, 0.3127], ["Ba", 0.3414, 0.1488, 0.6928], ["Ba", 0.8669, 0.9528, 0.0122], ["B", 0.2356, 0.9751, 0.2686], ["O", 0.2256, 0.5556, 0.9251], ["O", 0.2282, 0.5363, 0.7375], ["B", 0.4415, 0.176, 0.9087], ["O", 0.9136, 0.7853, 0.139], ["O", 0.6196, 0.3505, 0.488], ["Ba", 0.0207, 0.9083, 0.3415], ["O", 0.5168, 0.8534, 0.7955], ["O", 0.4446, 0.3978, 0.5314], ["O", 0.5345, 0.1143, 0.2951], ["Ba", 0.1712, 0.3218, 0.2675], ["Ba", 0.0334, 0.245, 0.8647], ["O", 0.5011, 0.2245, 0.5657], ["O", 0.9906, 0.2824, 0.3874], ["Ba", 0.7202, 0.2843, 0.8994], ["O", 0.9068, 0.3282, 0.9765], ["O", 0.4003, 0.5762, 0.9928], ["Ba", 0.3767, 0.9353, 0.8904], ["O", 0.1459, 0.2732, 0.0805], ["Ba", 0.1704, 0.0822, 0.061], ["O", 0.8365, 0.5032, 0.744], ["O", 0.6264, 0.7597, 0.4665], ["Ba", 0.9995, 0.5536, 0.3923], ["O", 0.0188, 0.789, 0.7944], ["O", 0.9145, 0.0277, 0.2095], ["O", 0.2872, 0.6392, 0.261], ["Ba", 0.6983, 0.5496, 0.4781], ["Ba", 0.0436, 0.4516, 0.0404], ["Ba", 0.312, 0.3495, 0.0094], ["O", 0.7316, 0.9849, 0.1968], ["Ba", 0.2517, 0.7675, 0.4295], ["O", 0.948, 0.6319, 0.0371], ["O", 0.2838, 0.7257, 0.9796], ["Ba", 0.5774, 0.0775, 0.093], ["O", 0.0763, 0.7267, 0.3438], ["Ba", 0.4833, 0.8379, 0.6132], ["Ba", 0.2553, 0.4212, 0.5715], ["O", 0.481, 0.0431, 0.5628], ["O", 0.195, 0.9128, 0.1893], ["O", 0.4929, 0.1077, 0.8421], ["Ba", 0.6057, 0.2955, 0.2852], ["B", 0.2188, 0.5598, 0.2838], ["O", 0.0323, 0.0561, 0.9319], ["Ba", 0.0874, 0.1399, 0.4965], ["Ba", 0.7407, 0.756, 0.267], ["B", 0.8811, 0.2149, 0.7063], ["O", 0.6556, 0.111, 0.5557], ["Ba", 0.3709, 0.125, 0.392], ["Ba", 0.8707, 0.6804, 0.8397], ["O", 0.6858, 0.3242, 0.1028], ["B", 0.5247, 0.3288, 0.5297], ["O", 0.494, 0.9025, 0.0397], ["O", 0.3354, 0.1532, 0.9287], ["Ba", 0.0051, 0.9764, 0.7549], ["Ba", 0.3903, 0.8028, 0.1722], ["O", 0.216, 0.9878, 0.7103], ["O", 0.2779, 0.835, 0.624], ["O", 0.8244, 0.5976, 0.3442], ["O", 0.8193, 0.3077, 0.312], ["Ba", 0.8013, 0.2517, 0.504], ["B", 0.2118, 0.9218, 0.6239], ["O", 0.9686, 0.3861, 0.2341], ["O", 0.317, 0.9367, 0.3273], ["B", 0.5367, 0.7464, 0.4069], ["O", 0.8366, 0.1419, 0.7672], ["Ba", 0.7916, 0.4883, 0.1749], ["B", 0.8244, 0.9869, 0.251], ["Ba", 0.1136, 0.7198, 0.1405], ["B", 0.8776, 0.7012, 0.0822], ["B", 0.3099, 0.6224, 0.9679], ["B", 0.212, 0.4915, 0.8315], ["O", 0.764, 0.8527, 0.8684], ["O", 0.4502, 0.7001, 0.452], ["O", 0.1469, 0.5251, 0.2118], ["Ba", 0.6068, 0.7682, 0.948], ["B", 0.5523, 0.1247, 0.5622], ["O", 0.3981, 0.3693, 0.2062], ["O", 0.7714, 0.683, 0.0704], ["Ba", 0.6741, 0.0143, 0.7945], ["O", 0.8404, 0.3183, 0.7127], ["O", 0.4895, 0.2604, 0.9528], ["O", 0.1783, 0.3927, 0.8493], ["O", 0.9652, 0.1938, 0.6439], ["B", 0.8458, 0.4281, 0.6729], ["Ba", 0.5319, 0.4535, 0.0873], ["O", 0.7331, 0.1007, 0.9753], ["O", 0.8262, 0.9403, 0.3497], ["O", 0.1926, 0.0729, 0.289], ["Ba", 0.8541, 0.2086, 0.1222], ["O", 0.2222, 0.51, 0.3824], ["O", 0.8494, 0.4395, 0.5666], ["Ba", 0.6295, 0.9749, 0.3885], ["Ba", 0.4368, 0.5159, 0.3503], ["Ba", 0.1926, 0.7298, 0.7865], ["O", 0.6111, 0.5091, 0.2612], ["O", 0.5358, 0.7863, 0.307], ["O", 0.2427, 0.2313, 0.5378]]}, "structure_after_r2scan": {"lattice_angstrom": [[13.299, -0.363, 0.322], [-0.363, 12.053, 0.33], [0.322, 0.33, 12.772]], "sites_fractional": [["O", 0.122, 0.9229, 0.5303], ["B", 0.919, 0.3008, 0.3086], ["Ba", 0.3369, 0.1417, 0.6852], ["Ba", 0.8335, 0.9412, 0.0112], ["B", 0.2347, 0.9933, 0.2891], ["O", 0.2664, 0.5682, 0.9371], ["O", 0.278, 0.5572, 0.7477], ["B", 0.4623, 0.191, 0.8827], ["O", 0.9276, 0.7984, 0.151], ["O", 0.6399, 0.3519, 0.514], ["Ba", 0.9929, 0.8903, 0.3679], ["O", 0.5207, 0.8509, 0.799], ["O", 0.4736, 0.3885, 0.466], ["O", 0.5493, 0.1339, 0.2935], ["Ba", 0.1514, 0.3098, 0.2767], ["Ba", 0.049, 0.253, 0.8742], ["O", 0.4998, 0.2178, 0.5565], ["O", 0.9752, 0.2627, 0.3899], ["Ba", 0.7288, 0.3112, 0.8861], ["O", 0.9128, 0.3602, 0.9686], ["O", 0.4241, 0.6309, 0.009], ["Ba", 0.3957, 0.9444, 0.9021], ["O", 0.1352, 0.2593, 0.0836], ["Ba", 0.0858, 0.056, 0.1121], ["O", 0.7971, 0.4825, 0.7303], ["O", 0.5926, 0.7372, 0.4836], ["Ba", 0.9819, 0.5264, 0.3957], ["O", 0.0154, 0.7587, 0.8035], ["O", 0.9134, 0.0316, 0.2186], ["O", 0.2778, 0.6506, 0.2575], ["Ba", 0.711, 0.5551, 0.5295], ["Ba", 0.0633, 0.4597, 0.0416], ["Ba", 0.311, 0.3192, 0.0178], ["O", 0.7364, 0.998, 0.1926], ["Ba", 0.2386, 0.7705, 0.4291], ["O", 0.9546, 0.6306, 0.061], ["O", 0.2868, 0.754, 0.9922], ["Ba", 0.5876, 0.1085, 0.0874], ["O", 0.0685, 0.713, 0.3597], ["Ba", 0.4556, 0.813, 0.6288], ["Ba", 0.3036, 0.4546, 0.5612], ["O", 0.4613, 0.0263, 0.5611], ["O", 0.1858, 0.9145, 0.2295], ["O", 0.5143, 0.1279, 0.8152], ["Ba", 0.6234, 0.3249, 0.2927], ["B", 0.2132, 0.5594, 0.2876], ["O", 0.0008, 0.0517, 0.9411], ["Ba", 0.0987, 0.1448, 0.5216], ["Ba", 0.711, 0.7272, 0.2657], ["B", 0.9061, 0.2014, 0.6907], ["O", 0.6357, 0.0884, 0.554], ["Ba", 0.3804, 0.1764, 0.3713], ["Ba", 0.8631, 0.656, 0.8559], ["O", 0.688, 0.3262, 0.0948], ["B", 0.54, 0.324, 0.5149], ["O", 0.512, 0.9135, 0.04], ["O", 0.3578, 0.1629, 0.8981], ["Ba", 0.9799, 0.9601, 0.765], ["Ba", 0.3893, 0.825, 0.1804], ["O", 0.1772, 0.9996, 0.6885], ["O", 0.2571, 0.8423, 0.6236], ["O", 0.8062, 0.5818, 0.3576], ["O", 0.8159, 0.2799, 0.3063], ["Ba", 0.7919, 0.2255, 0.5067], ["B", 0.1854, 0.9216, 0.6131], ["O", 0.9657, 0.3676, 0.2267], ["O", 0.326, 0.9675, 0.3266], ["B", 0.5076, 0.7187, 0.4274], ["O", 0.852, 0.1058, 0.6729], ["Ba", 0.8045, 0.4883, 0.1601], ["B", 0.8188, 0.9865, 0.2542], ["Ba", 0.1145, 0.7292, 0.1553], ["B", 0.8931, 0.7135, 0.0933], ["B", 0.3309, 0.654, 0.9806], ["B", 0.252, 0.5067, 0.8429], ["O", 0.7746, 0.8442, 0.8483], ["O", 0.4206, 0.6652, 0.4743], ["O", 0.1433, 0.5222, 0.2193], ["Ba", 0.6019, 0.7625, 0.95], ["B", 0.5371, 0.1078, 0.5592], ["O", 0.4084, 0.3524, 0.195], ["O", 0.7926, 0.7041, 0.0661], ["Ba", 0.6761, 0.0149, 0.7702], ["O", 0.8502, 0.2973, 0.7088], ["O", 0.5062, 0.2736, 0.939], ["O", 0.2034, 0.4054, 0.8636], ["O", 0.0077, 0.2084, 0.6892], ["B", 0.8444, 0.412, 0.6676], ["Ba", 0.5359, 0.4492, 0.057], ["O", 0.7374, 0.1131, 0.948], ["O", 0.8043, 0.9271, 0.3501], ["O", 0.1906, 0.0925, 0.3074], ["Ba", 0.8488, 0.2084, 0.1066], ["O", 0.2222, 0.5017, 0.3831], ["O", 0.8724, 0.4341, 0.565], ["Ba", 0.6121, 0.9678, 0.3808], ["Ba", 0.4356, 0.5309, 0.3011], ["Ba", 0.1894, 0.7417, 0.8014], ["O", 0.6139, 0.5401, 0.2068], ["O", 0.5101, 0.7589, 0.3229], ["O", 0.2565, 0.2513, 0.5403]]}, "run_times": ["r²SCAN and HSE06 on the channel's crystal in our DFT code (8 atoms): 8 s on 16 vCPUs (Intel Xeon).", "melt, quench and vibrations of the glass with PET-MAD, 6 runs (101 atoms): 914 to 1,956 s each on 4 vCPUs (AMD EPYC, Intel Xeon).", "r²SCAN relaxation of the glass in our DFT code, 6 runs (101 atoms): 551 to 1,514 s each on 16 vCPUs (Intel Xeon).", "levels of the glass in our DFT code, once with HSE06 and twice with dielectric-dependent PBE0, 6 runs (101 atoms): 337 to 526 s each on 16 vCPUs (Intel Xeon).", "melt and quench of the insulator on the channel with PET-MAD, 10 runs (266 atoms): 547 to 7,737 s each on 16 vCPUs (AMD EPYC, Intel Xeon).", "r²SCAN relaxation of the stack in our DFT code, 10 runs (362 atoms): 236 to 728 s each on 16 vCPUs (Intel Xeon)."]}